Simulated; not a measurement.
{"formula": "MgPd2Sn", "space_group": "Fm-3m", "property": "relaxed structure and formation energy", "method": {"name": "r²SCAN", "program": "dft", "known_error": "On alloys and other crystals with few anions or none in our tests, it missed measured formation enthalpies by 0.05 eV per atom and volumes by 1.5% on average. Its competing phases and elements may have used one too. Put on one zero, their energies agreed within 0.13 meV per atom in nine of ten, but about one magnetic run in fifty ended in another state."}, "notes": ["A learned potential took the relaxation's first steps, and DFT finished it. No distortion of lower symmetry was looked for, except any that an order of spins or orbitals brings, so the crystal may be unstable against one.", "The values with spin–orbit coupling rest on a further run, with no atom moved. All the others leave it out.", "The hull is built from a list of measured and predicted phases of these elements, in the same method. Most of those were relaxed by a learned potential and then loosely by DFT, which in a few left the potential's cell as it was.", "In our tests the cohesive energies of 22 transition metals missed by 0.4 eV per atom on average, and a compound carries its elements' errors in proportion.", "The states at the Fermi level are averaged over about 0.1 eV.", "The formation energy is relative to hcp Mg, fcc Pd (ferromagnetic in r²SCAN, unlike the real metal; the moments lower that metal by about 10 meV per Pd atom) and grey Sn.", "Our list of phases has no other structure of this formula, so none was compared.", "The relaxed crystal is itself among the listed phases, one from the Materials Project.", "r²SCAN puts grey tin, the reference for Sn, about 0.1 eV per atom too far below white tin, the metal (against the real difference in Mehl et al., arXiv:2010.07168). So a metal's formation energy can be about 0.1 eV too high for each Sn atom, as our fit to measured intermetallics also finds, with a wide scatter. That changes its energy above the hull only where elemental Sn is a competing phase."], "structure": {"cell": {"a": 6.44}, "sites": [["Mg", "4a", 0, 0, 0], ["Pd", "8c", 0.25, 0.25, 0.25], ["Sn", "4b", 0.5, 0.5, 0.5]], "relaxed_in": "r²SCAN", "before_relaxation": {"source": "a calculated one from the Open Quantum Materials Database", "space_group": "Fm-3m", "cell": {"a": 6.482}, "sites": [["Mg", "4a", 0, 0, 0], ["Pd", "8c", 0.25, 0.25, 0.25], ["Sn", "4b", 0.5, 0.5, 0.5]]}}, "values": {"formation_energy_eV_per_atom": -0.666, "energy_above_hull_meV_per_atom": 0, "cohesive_energy_eV_per_atom": 3.96, "band_gap_eV": 0.0, "states_at_fermi_level_per_eV_per_atom": 0.33, "unenhanced_sommerfeld_coefficient_mJ_per_K2_per_mol_of_atoms": 0.79, "density_g_per_cm3": 8.85, "volume_Å3_per_atom": 16.7, "magnetic_order": "none", "formation_energy_with_spin_orbit_eV_per_atom": -0.66, "band_gap_with_spin_orbit_eV": 0.0, "states_at_fermi_level_with_spin_orbit_per_eV_per_atom": 0.34, "dimensions_of_bonding": 3, "is_polar": false, "nearest_neighbours_Å": {"Mg–Pd": 2.79, "Pd–Sn": 2.79}, "neighbours": {"Mg": "8 Pd at 2.79 Å and 6 Sn at 3.22 Å", "Pd": "4 Mg at 2.79 Å, 4 Sn at 2.79 Å and 6 Pd at 3.22 Å", "Sn": "8 Pd at 2.79 Å and 6 Mg at 3.22 Å"}, "lowest_mixture_of_other_formulas": [{"formula": "Mg2Pd3Sn", "space_group": "P-3m1", "share_of_atoms": 0.75, "formation_energy_eV_per_atom": -0.695, "structure_is_from": "Alexandria"}, {"formula": "PdSn", "space_group": "Pnma", "share_of_atoms": 0.25, "formation_energy_eV_per_atom": -0.503, "structure_is_from": "the Materials Project"}], "energy_above_that_mixture_meV_per_atom": -19}, "notes_on_the_results": {"notes": ["No lower state came from starting with parallel spins."]}, "run_times": {"relaxation_and_ground_state": ["The learned potential PET-MAD, first guess at the structure, which DFT may not use (4 atoms): 12 s on 4 vCPUs (AMD EPYC).", "r²SCAN single point, 4 runs (4 atoms): from 6 s to 8 s (both of those: 8×8×8 k-mesh, spin-polarised, light settings) on 4 vCPUs (AMD EPYC), summing to 28 s.", "r²SCAN relaxation, 2 runs (4 atoms, 4 steps): 9 s (8×8×8 k-mesh) and 19 s (15×15×15 k-mesh) on 4 vCPUs (AMD EPYC).", "r²SCAN single point with band energies (4 atoms, 9×9×9 k-mesh, bands at 132 k-points): 8 s on 4 vCPUs (AMD EPYC).", "r²SCAN single point with density of states (4 atoms, 13×13×13 k-mesh): 8 s on 4 vCPUs (AMD EPYC).", "r²SCAN+SOC single point with density of states (4 atoms, 13×13×13 k-mesh): 7 s on 16 vCPUs (AMD EPYC).", "Together these used 7.5 vCPU-minutes."]}}